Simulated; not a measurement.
{"formula": "C5H6ClN3O2", "space_group": "P-1", "property": "relaxed structure and formation energy", "method": {"name": "r²SCAN+rVV10", "program": "dft", "known_error": "On molecular and organic crystals with hydrogen in our tests, none with a Hubbard U, it put 14 formation energies 0.1 eV per atom below their measured enthalpies, and made volumes 5% too small, on average."}, "notes": ["The hull is built from a list of measured and predicted phases of these elements, in the same method. Most of those were relaxed by a learned potential and then loosely by DFT, which in a few left the potential's cell as it was.", "The formation energy leaves out zero-point energy, which matters with so much hydrogen.", "The cohesive energy is relative to free atoms, and not to free molecules.", "An organic compound can lie far above the hull and still keep, since its bonds change only over high barriers.", "The groups are judged by their atoms' distances, and leave out bonds to metals.", "A label such as C1 counts that element's sites, in the structure's order.", "The formation energy is relative to graphite, H₂ molecules, O₂ molecules, N₂ molecules and Cl₂ molecules.", "Our list of phases has no other structure of this formula, so none was compared.", "In a crystal of molecules, the gap in r²SCAN+rVV10 was typically 35 to 45% narrower than by G₀W₀ in our tests."], "values": {"formation_energy_eV_per_atom": -0.14, "energy_above_hull_meV_per_atom": 444, "cohesive_energy_eV_per_atom": 4.49, "band_gap_eV": 2.39, "gap_is_direct": true, "least_direct_gap_eV": 2.39, "density_g_per_cm3": 1.74, "volume_Å3_per_atom": 9.87, "magnetic_order": "none", "covalent_groups_of_non_metals_per_formula_unit": {"C5H6ClN3O2": 1}, "dimensions_of_bonding": 0, "is_polar": false, "nearest_neighbours_Å": {"C–H": 1.09, "O–N": 1.24, "C–N": 1.31, "C–Cl": 1.68}, "neighbours": {"C1": "3 H at 1.09 Å and 1 N at 1.45 Å", "C2": "3 H at 1.09 Å and 1 C at 1.48 Å", "C3 and C5": "2 N at 1.31 to 1.40 Å and 1 C at 1.39 to 1.48 Å", "C4": "1 N at 1.36 Å, 1 C at 1.39 Å (N–C–C 105°) and 1 Cl at 1.68 Å", "H1, H2, H3, H4, H5 and H6": "1 C at 1.09 Å", "O1 and O2": "1 N at 1.24 Å", "N1": "3 C (1 at 1.36, 1 at 1.38 and 1 at 1.45 Å)", "N2": "2 C at 1.31 and 1.36 Å (105° apart)", "N3": "2 O at 1.24 Å (123° apart) and 1 C at 1.40 Å", "Cl": "1 C at 1.68 Å"}, "lowest_mixture_of_other_formulas": [{"formula": "C3H3O3N3", "space_group": "C2/c", "share_of_atoms": 0.471, "formation_energy_eV_per_atom": -0.711, "structure_is_from": "the Materials Project"}, {"formula": "NH4Cl", "space_group": "P-43m", "share_of_atoms": 0.353, "formation_energy_eV_per_atom": -0.706, "structure_is_from": "the Materials Project"}, {"formula": "C", "share_of_atoms": 0.176}], "energy_above_that_mixture_meV_per_atom": 444}, "measured": ["Measured at 100 K: a = 6.812 Å, b = 7.030 Å, c = 8.540 Å, α = 66.63°, β = 80.20° and γ = 71.31° (Kubicki and Wagner, Acta Crystallographica C, 2007; COD 2016116). The relaxed volume is 5.6% smaller. In the measured cell, the relaxed fractional coordinates put every atom but H within 0.07 Å of its measured place, and every H within 0.24 Å. A measured place of H is often rough, above all where it was found with X-rays, which hardly see H and put it too near the atom that it is bonded to.", "Measured: volume 10.45 Å³/atom (100 K, diffraction)."], "structure": {"cell": {"a": 6.64, "b": 6.938, "c": 8.413, "alpha": 66.74, "beta": 81.18, "gamma": 70.45}, "sites": [["C", "2i", 0.2337, 0.2567, 0.1894], ["C", "2i", 0.239, 0.7311, 0.09], ["C", "2i", 0.2449, 0.5702, 0.2695], ["C", "2i", 0.2492, 0.2565, 0.4841], ["C", "2i", 0.2612, 0.4128, 0.5432], ["H", "2i", 0.0835, 0.7813, 0.0331], ["H", "2i", 0.1036, 0.1836, 0.2267], ["H", "2i", 0.21, 0.3813, 0.0597], ["H", "2i", 0.2683, 0.8756, 0.0909], ["H", "2i", 0.3603, 0.6635, 0.0069], ["H", "2i", 0.385, 0.1287, 0.192], ["O", "2i", 0.2672, 0.5442, 0.7507], ["O", "2i", 0.2968, 0.1975, 0.8279], ["N", "2i", 0.2382, 0.3591, 0.3093], ["N", "2i", 0.2571, 0.6055, 0.4094], ["N", "2i", 0.2759, 0.3839, 0.7161], ["Cl", "2i", 0.2431, 0.9957, 0.5814]], "relaxed_in": "r²SCAN+rVV10", "before_relaxation": {"source": "a measured one from the Crystallography Open Database", "space_group": "P-1", "cell": {"a": 6.812, "b": 7.03, "c": 8.54, "alpha": 66.63, "beta": 80.2, "gamma": 71.31}, "sites": [["C", "2i", 0.2317, 0.2525, 0.198], ["C", "2i", 0.2357, 0.7249, 0.0974], ["C", "2i", 0.2442, 0.5638, 0.2765], ["C", "2i", 0.2496, 0.2536, 0.4901], ["C", "2i", 0.2623, 0.408, 0.5457], ["H", "2i", 0.099, 0.766, 0.046], ["H", "2i", 0.118, 0.188, 0.237], ["H", "2i", 0.207, 0.359, 0.088], ["H", "2i", 0.263, 0.847, 0.1], ["H", "2i", 0.336, 0.667, 0.027], ["H", "2i", 0.356, 0.145, 0.2], ["O", "2i", 0.2685, 0.539, 0.7514], ["O", "2i", 0.3021, 0.1958, 0.8287], ["N", "2i", 0.2378, 0.3549, 0.3162], ["N", "2i", 0.2575, 0.6002, 0.4135], ["N", "2i", 0.2785, 0.3801, 0.7186], ["Cl", "2i", 0.2449, 0.9938, 0.5882]]}}, "notes_on_the_results": {"notes": ["DFT reaches this structure both by itself and after a learned potential has taken the relaxation's first steps. No distortion of lower symmetry was looked for, except any that an order of spins or orbitals brings, so the crystal may be unstable against one.", "Its volume ends 6% smaller than in the measured structure from which it began. The calculation leaves out thermal and zero-point expansion.", "The strongest bonds, judged by their lengths, form separate C₅H₆O₂N₃Cl groups, and the shortest contact between those is H–O at 2.42 Å. Between atoms other than H it is O–Cl at 2.84 Å.", "The relaxed crystal is itself among the listed phases, and the Materials Project or the COD lists a sample in its space group.", "No moments survive from a start with parallel spins.", "The band gap is direct, at the zone-boundary point k = (0.5, 0.5, 0). Here k is in the reciprocal axes of the conventional cell."]}, "run_times": {"relaxation_and_ground_state": ["The learned potential PET-MAD, first guess at the structure, which DFT may not use (34 atoms): 16 s on 4 vCPUs (Intel Xeon).", "r²SCAN+rVV10 single point, 2 runs (34 atoms, 36 k-points, spin-polarised): 18 to 22 s each on 16 vCPUs (AMD EPYC).", "r²SCAN+rVV10 relaxation, 5 runs (34 atoms): from 32 s (36 k-points, 2 steps) to 2.7 min (36 k-points, 26 steps) on 16 vCPUs, summing to 6.0 min.", "r²SCAN+rVV10 single point with band energies, 3 runs (34 atoms, 36 k-points): from 8 s (bands at 39 k-points) to 14 s (bands at 30 k-points) on 16 vCPUs, summing to 35 s.", "Together these used 2.0 vCPU-hours."]}}